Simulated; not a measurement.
{"material": "amorphous SiO₂/largely crystalline HfO₂ with an oxide layer of 50% Ce and 50% Sc", "family": "dipole layers between amorphous silica and largely crystalline hafnia", "design": {"dopant": "Sc", "codopant": "Ce", "share": 50}, "added_cations_1e14_per_cm2": {"Ce": 3.63, "Sc": 3.63}, "method": "Learned potentials made this structure. NEP89 quenched the two films, and PET-MAD relaxed them, and then, with every mass set to 25 u, melted the middle of the stack at 5000 K, held it at 3200 K for 4.5 ps, cooled it to 1400 K in 9 ps and then to 100 K, and relaxed it. r²SCAN at 500 eV (PAW, Γ point, dipole correction) then relaxed it for up to 12 steps, towards 0.12 eV/Å. Atoms tagged 0 stayed where the potentials put them, and those tagged 2 moved as one body. The undoped stacks' and crystalline oxides' values were calculated beforehand in the DFT code, with the same PAW files. A threshold shift is the vacuum step of a blank, which is the same stack with a layer of HfO₂, less this stack's.", "check_against_measurements": "This method missed its check: for six elements, differences between mean shifts were 0.32 V off, where 0.25 was allowed and predicting no change gives 0.44. That supports a large change's direction, and not its size. The other quantities are unchecked. No measured shift was compared for Ce. Measured with Sc alone, in other stacks: −0.05 V for a whole film of its oxide, with fixed charge taken out (Adachi et al., ECS Transactions 11(4), 157, 2007).", "limits": "There is no silicon channel, gate metal or fixed charge, and the layer was put at the interface by hand. The potentials have no explicit long-range electrostatics. PET-MAD's energies favour large dipoles more than r²SCAN's do, so it probably exaggerates differences between layers. The slab's free faces can set its gap. The melt's height is fixed by an assumed volume for each oxide, which the added thickness mostly repeats.", "note": "This is one small glass. Its step scatters from glass to glass by 0.6 to 1.2 V, depending on the layer, so only the mean of many is a prediction. A state's shares are as the DFT code divides it among the atoms, and another division would give other shares.", "zero_of_the_shifts": "The blank only adds HfO₂ to HfO₂, which should shift nothing, yet its vacuum step lies 0.26 ± 0.05 V from that of the stack with no layer, for an unknown cause. So the zero of these shifts is unsure by about that much, and those from the blank were mostly more negative than the measured ones.", "threshold_shift_of_all_cells_V": {"mean": -0.417, "standard_error": 0.062, "cells": 126, "mean_from_the_stack_with_no_layer": -0.152}, "r2SCAN": {"vacuum_step_hafnia_less_silica_eV": -1.21, "slab_gap_eV": 0.246, "highest_filled_state_shares": {"O": 0.94, "Si": 0.0, "Hf": 0.05, "Ce": 0.01, "Sc": 0.0}, "lowest_empty_state_shares": {"O": 0.05, "Si": 0.0, "Hf": 0.0, "Ce": 0.95, "Sc": 0.0}, "threshold_shift_V": 0.443, "largest_force_left_eV_per_angstrom": 0.052, "dopants": {"Ce": {"effective_coordination_number": 5.44, "oxygen_bond_angstrom": 2.289, "share_of_its_oxygens_on_Si": 0.54, "share_of_its_oxygens_on_Hf": 0.5}, "Sc": {"effective_coordination_number": 5.1, "oxygen_bond_angstrom": 2.087, "share_of_its_oxygens_on_Si": 0.68, "share_of_its_oxygens_on_Hf": 0.41}}, "Si_O_Si_bridges": 38, "oxygens_on_one_Si": 20, "O_O_bonds": 0}, "structure_from_the_learned_potentials": {"cell_angstrom": [10.5, 10.5, 29.0], "elements": "O Si Si O O Si Si O O Si O O O O O O Si Si O O O O O Si O O O O O Si O O Si Si Si O O O O O Si O Si O O Si O Si O O O O O O Si Si Si O Si O Si O O O O O Si Si Si O O O O O Hf O O O O O Hf O Hf O Hf O O O O Hf O O O O O Hf O Hf Hf O Hf O O Hf Hf O O O O Hf O O Hf O O Hf Hf O Hf Hf O Hf Hf O O O Hf O O O O Hf O Hf O O Hf Hf O O O O O O O O O O Ce Ce Sc O Sc O Ce Sc Ce O O O O O O Sc O O", "tags": "1000100101101101111100110000111110100111001011001001100111001011001001112222122121212212112222211222212112121122122112121111112121122112221111111111111111111111111111", "positions_angstrom": [[1.271, 2.818, 10.742], [0.858, 0.258, 6.488], [0.683, 7.931, 6.14], [0.767, 7.976, 7.77], [7.399, 8.465, 14.767], [5.648, 7.048, 6.394], [1.409, 3.101, 6.553], [5.172, 6.949, 14.341], [6.904, 7.275, 5.342], [4.549, 1.394, 13.489], [5.724, 1.749, 12.429], [8.52, 2.298, 8.015], [1.738, 3.697, 17.37], [8.275, 1.903, 13.165], [2.857, 6.079, 7.859], [2.629, 0.168, 11.435], [4.521, 5.434, 14.084], [8.847, 7.982, 15.381], [0.301, 5.506, 15.553], [2.264, 8.806, 9.712], [10.346, 3.455, 6.294], [1.143, 9.414, 5.606], [8.221, 8.302, 19.695], [9.663, 1.348, 13.851], [4.306, 6.373, 5.738], [8.108, 4.556, 6.794], [7.948, 8.412, 7.427], [8.141, 2.042, 5.542], [10.228, 0.164, 12.855], [8.004, 2.891, 9.505], [6.701, 7.631, 11.572], [2.346, 6.404, 10.619], [5.616, 7.97, 10.414], [8.178, 8.204, 5.806], [7.236, 1.246, 12.084], [1.36, 10.481, 8.01], [1.685, 6.778, 5.612], [4.616, 2.147, 14.956], [6.345, 9.073, 9.425], [2.357, 8.191, 12.368], [8.206, 0.493, 6.096], [6.148, 6.028, 7.542], [0.724, 6.739, 14.584], [6.993, 0.261, 7.19], [1.643, 7.862, 15.275], [2.897, 9.158, 11.161], [1.627, 2.932, 8.14], [8.802, 3.104, 6.619], [10.156, 9.292, 9.907], [5.395, 8.51, 7.124], [6.852, 3.969, 9.045], [9.032, 3.851, 10.341], [4.766, 6.75, 9.716], [9.749, 0.4, 6.61], [2.838, 5.842, 6.266], [1.665, 3.748, 9.527], [9.614, 5.357, 9.983], [3.742, 5.726, 12.675], [6.639, 9.308, 7.859], [1.596, 1.596, 5.92], [2.428, 6.56, 12.219], [2.412, 4.269, 5.98], [7.326, 10.112, 12.242], [7.561, 1.714, 10.53], [9.667, 7.594, 5.616], [8.064, 9.692, 5.101], [3.352, 5.931, 9.42], [0.899, 9.18, 8.861], [7.376, 5.182, 8.111], [8.529, 5.989, 8.915], [0.566, 4.981, 9.36], [3.216, 4.325, 9.633], [4.543, 6.604, 22.088], [4.213, 8.353, 23.899], [3.064, 10.104, 23.473], [7.022, 4.854, 23.852], [9.758, 2.915, 18.502], [9.466, 8.356, 23.896], [7.064, 10.107, 21.893], [0.421, 2.434, 13.755], [0.401, 1.354, 22.366], [1.241, 6.061, 13.193], [5.657, 4.853, 22.374], [0.694, 10.117, 18.19], [3.067, 3.103, 23.47], [1.77, 4.859, 23.849], [6.964, 2.699, 18.584], [7.07, 6.598, 21.891], [0.235, 6.915, 18.219], [7.126, 10.249, 19.784], [4.54, 3.104, 22.08], [4.539, 10.106, 22.088], [9.792, 6.607, 22.083], [1.768, 1.354, 23.839], [9.465, 4.859, 23.899], [2.058, 10.336, 19.682], [5.738, 4.399, 14.098], [8.32, 6.604, 23.476], [5.656, 1.356, 22.378], [9.463, 1.35, 23.894], [8.319, 3.105, 23.481], [9.804, 8.852, 16.348], [1.815, 3.108, 21.886], [1.578, 3.079, 19.485], [3.531, 4.827, 17.359], [7.071, 3.104, 21.895], [8.271, 6.771, 16.358], [9.791, 3.108, 22.091], [8.406, 1.227, 20.36], [8.462, 1.669, 17.081], [9.785, 10.104, 22.078], [7.024, 8.353, 23.845], [6.201, 7.055, 16.139], [1.815, 10.101, 21.886], [1.82, 6.603, 21.886], [8.242, 3.099, 19.991], [7.074, 6.54, 19.813], [4.21, 1.358, 23.899], [4.504, 8.376, 18.603], [3.067, 6.603, 23.474], [2.323, 0.796, 15.742], [4.966, 2.886, 19.404], [1.672, 6.808, 19.698], [8.474, 5.222, 19.264], [0.809, 4.899, 20.162], [9.771, 7.505, 14.107], [0.406, 4.858, 22.372], [3.16, 6.634, 18.204], [1.772, 8.356, 23.843], [5.434, 5.25, 16.608], [3.124, 1.608, 19.406], [8.319, 10.103, 23.475], [7.021, 1.358, 23.854], [9.75, 8.751, 18.481], [6.7, 1.358, 16.219], [4.212, 4.85, 23.893], [0.405, 8.357, 22.368], [5.653, 8.355, 22.374], [4.596, 2.966, 17.401], [3.354, 4.209, 19.369], [5.934, 4.731, 20.229], [3.09, 9.719, 17.756], [3.007, 8.468, 19.992], [0.499, 8.448, 20.217], [5.605, 10.163, 18.391], [4.997, 8.588, 16.46], [5.764, 8.362, 20.3], [0.758, 1.373, 20.28], [9.144, 8.542, 11.647], [4.766, 0.351, 16.492], [1.371, 1.459, 12.071], [3.064, 1.999, 13.137], [1.503, 9.535, 16.363], [4.787, 10.316, 13.917], [2.154, 2.771, 15.124], [5.942, 8.767, 13.234], [9.697, 4.965, 17.329], [6.074, 7.059, 18.191], [8.396, 10.386, 18.125], [4.531, 8.852, 11.276], [9.658, 6.535, 11.118], [5.691, 1.28, 20.363], [9.505, 1.106, 15.454], [6.138, 3.434, 15.823], [8.214, 3.651, 16.338], [3.324, 4.862, 15.17]]}, "structure_after_r2SCAN": {"cell_angstrom": [10.5, 10.5, 29.0], "elements": "O Si Si O O Si Si O O Si O O O O O O Si Si O O O O O Si O O O O O Si O O Si Si Si O O O O O Si O Si O O Si O Si O O O O O O Si Si Si O Si O Si O O O O O Si Si Si O O O O O Hf O O O O O Hf O Hf O Hf O O O O Hf O O O O O Hf O Hf Hf O Hf O O Hf Hf O O O O Hf O O Hf O O Hf Hf O Hf Hf O Hf Hf O O O Hf O O O O Hf O Hf O O Hf Hf O O O O O O O O O O Ce Ce Sc O Sc O Ce Sc Ce O O O O O O Sc O O", "tags": "1000100101101101111100110000111110100111001011001001100111001011001001112222122121212212112222211222212112121122122112121111112121122112221111111111111111111111111111", "positions_angstrom": [[1.168, 2.833, 10.687], [0.858, 0.258, 6.488], [0.683, 7.931, 6.14], [0.767, 7.976, 7.77], [7.339, 8.64, 14.557], [5.648, 7.048, 6.394], [1.409, 3.101, 6.553], [5.068, 7.121, 14.156], [6.904, 7.275, 5.342], [4.439, 1.588, 13.31], [5.636, 1.88, 12.253], [8.52, 2.298, 8.015], [1.654, 3.893, 17.129], [8.164, 1.97, 13.079], [2.857, 6.079, 7.859], [2.673, 0.24, 11.417], [4.485, 5.583, 13.907], [8.765, 8.147, 15.192], [0.245, 5.654, 15.386], [2.288, 8.871, 9.68], [10.346, 3.455, 6.294], [1.143, 9.414, 5.606], [8.11, 8.51, 19.459], [9.565, 1.428, 13.733], [4.306, 6.373, 5.738], [8.108, 4.556, 6.794], [7.948, 8.412, 7.427], [8.141, 2.042, 5.542], [10.089, 0.181, 12.778], [8.013, 2.909, 9.485], [6.723, 7.675, 11.548], [2.263, 6.495, 10.511], [5.618, 7.969, 10.392], [8.178, 8.204, 5.806], [7.142, 1.317, 11.989], [1.36, 10.481, 8.01], [1.685, 6.778, 5.612], [4.516, 2.368, 14.757], [6.37, 9.066, 9.423], [2.36, 8.264, 12.303], [8.206, 0.493, 6.096], [6.148, 6.028, 7.542], [0.655, 6.88, 14.422], [6.993, 0.261, 7.19], [1.552, 8.035, 15.076], [2.917, 9.232, 11.117], [1.627, 2.932, 8.14], [8.802, 3.104, 6.619], [10.167, 9.282, 9.934], [5.395, 8.51, 7.124], [6.852, 3.969, 9.045], [9.011, 3.883, 10.346], [4.757, 6.749, 9.728], [9.749, 0.4, 6.61], [2.838, 5.842, 6.266], [1.628, 3.776, 9.507], [9.588, 5.381, 9.972], [3.705, 5.805, 12.493], [6.639, 9.308, 7.859], [1.596, 1.596, 5.92], [2.38, 6.645, 12.103], [2.412, 4.269, 5.98], [7.214, 10.188, 12.148], [7.558, 1.707, 10.456], [9.667, 7.594, 5.616], [8.064, 9.692, 5.101], [3.333, 5.946, 9.412], [0.899, 9.18, 8.861], [7.376, 5.182, 8.111], [8.51, 6.012, 8.908], [0.53, 5.008, 9.331], [3.169, 4.35, 9.678], [4.419, 6.846, 21.845], [4.089, 8.596, 23.656], [2.94, 10.346, 23.23], [6.898, 5.096, 23.61], [9.674, 3.136, 18.301], [9.342, 8.599, 23.653], [6.941, 10.349, 21.65], [0.316, 2.496, 13.57], [0.277, 1.596, 22.124], [1.18, 6.156, 13.055], [5.534, 5.095, 22.132], [0.59, 10.342, 17.943], [2.944, 3.346, 23.228], [1.646, 5.101, 23.606], [6.874, 2.95, 18.369], [6.946, 6.84, 21.648], [0.131, 7.14, 17.984], [7.007, 10.458, 19.56], [4.417, 3.346, 21.837], [4.415, 10.349, 21.846], [9.668, 6.85, 21.84], [1.644, 1.596, 23.596], [9.341, 5.101, 23.657], [1.942, 10.575, 19.45], [5.722, 4.581, 13.92], [8.197, 6.846, 23.233], [5.532, 1.598, 22.135], [9.339, 1.592, 23.652], [8.195, 3.347, 23.238], [9.706, 9.049, 16.126], [1.691, 3.35, 21.644], [1.471, 3.3, 19.263], [3.446, 5.042, 17.161], [6.947, 3.347, 21.652], [8.19, 6.953, 16.175], [9.667, 3.35, 21.848], [8.295, 1.444, 20.12], [8.372, 1.882, 16.921], [9.661, 10.346, 21.835], [6.9, 8.596, 23.602], [6.115, 7.256, 15.955], [1.691, 10.343, 21.643], [1.696, 6.846, 21.644], [8.146, 3.317, 19.803], [6.96, 6.765, 19.594], [4.086, 1.601, 23.656], [4.387, 8.595, 18.367], [2.943, 6.845, 23.231], [2.189, 1.014, 15.5], [4.876, 3.119, 19.188], [1.563, 7.047, 19.46], [8.365, 5.443, 19.072], [0.7, 5.135, 19.892], [9.688, 7.632, 13.919], [0.282, 5.1, 22.129], [3.054, 6.852, 17.982], [1.648, 8.598, 23.6], [5.329, 5.464, 16.402], [3.018, 1.828, 19.161], [8.195, 10.346, 23.232], [6.897, 1.6, 23.611], [9.646, 8.975, 18.267], [6.616, 1.58, 16.033], [4.088, 5.092, 23.651], [0.281, 8.6, 22.125], [5.529, 8.597, 22.132], [4.501, 3.177, 17.182], [3.252, 4.431, 19.141], [5.806, 4.978, 19.989], [2.986, 9.924, 17.485], [2.891, 8.713, 19.748], [0.383, 8.69, 19.974], [5.49, 10.376, 18.17], [4.936, 8.818, 16.204], [5.644, 8.592, 20.057], [0.642, 1.601, 20.036], [9.011, 8.58, 11.606], [4.662, 0.572, 16.292], [1.302, 1.47, 11.98], [2.967, 2.213, 12.951], [1.387, 9.752, 16.137], [4.667, 10.518, 13.774], [2.048, 3.005, 14.93], [5.797, 8.931, 13.148], [9.604, 5.168, 17.178], [5.955, 7.273, 17.968], [8.288, 10.589, 17.914], [4.547, 8.894, 11.234], [9.604, 6.594, 11.087], [5.592, 1.51, 20.119], [9.438, 1.246, 15.337], [6.067, 3.626, 15.66], [8.149, 3.856, 16.144], [3.267, 5.029, 14.964]]}, "run_times": ["melt and quench of 2 cells with the learned potential PET-MAD, 64 runs (166 atoms): 2,159 to 4,455 s each on 4 vCPUs (AMD EPYC, Intel Xeon).", "r²SCAN relaxation, 127 runs (166 atoms): 387 to 5,953 s each on 16 vCPUs (AMD EPYC, Intel Xeon).", "HSE06 single point, 4 runs (166 atoms): 468 to 1,099 s each on 16 vCPUs (AMD EPYC, Intel Xeon)."]}